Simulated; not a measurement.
{"material": "amorphous Tb₀.₆P₀.₄O₁.₉ on Ge₇Sn", "family": "amorphous insulators on silicon, germanium and other cubic channels", "design": {"channel": "Ge7Sn", "host": "Tb", "guest": "P", "share": 0.4, "nitrogen": 0}, "what": "one periodic stack of amorphous Tb₀.₆P₀.₄O₁.₉ and Ge₇Sn(001), with two interfaces", "formula": "Sn12Tb28Ge76O103P18", "method": "A stack is periodic, with two abrupt interfaces on Ge₇Sn(001), and has no native oxide, interlayer, hydrogen or fixed charge. The insulator has just enough extra anions to take the electrons of the faces' cut bonds. The channel is an unstrained, ordered cell of eight atoms, and not a random alloy. The insulator was melted and quenched between the faces by the learned potential PET-MAD, with every mass set to 25 u, under restraints that keep the channel whole, its back bonds free of anions, the anions apart and the film unpolarised. Then r²SCAN relaxed it for up to about eight steps at one k-point, with the channel's inner planes held, and lined up the two sides by the potentials at their atoms. The insulator's edges are medians over 6 cells of the glass alone, which PET-MAD quenched and r²SCAN relaxed. They are from PBE0 with 1/ε∞ of exact exchange, in one snapshot of PET-MAD's zero-point and 300 K vibrations. The channel's edges are HSE06's at r²SCAN's lattice, with the valence edge raised as spin–orbit coupling raises r²SCAN's. The code is our DFT code, but for the channel's lattice and spin–orbit shift and the glass's ε∞, which are VASP's.", "check_against_measurements": {"summary": "This method failed its check, against internal photoemission from one group on 12 channels and photoemission from seven groups on silicon. Between channels, a change in the insulator's conduction edge over the channel's valence edge was 0.68 eV off (root mean square), where 0.5 was allowed and predicting no change gives 0.70. A change of insulator was 0.69 eV off for electrons, against 0.64, and 0.87 for holes, against 0.92. Without silica, both were about twice as far off as predicting no change. Against internal photoemission, the conduction edges of insulators other than silica lay 0.5 eV too low on silicon, on average, and 0.5 eV too high on germanium. Barriers for holes were 0.7 eV too high on average, and Al₂O₃'s and HfO₂'s on silicon 0.9 to 2.3 eV too high. Nine of the alloy channels weren't compared, SiGe among them. The channel's gap, which the barrier for electrons subtracts, is unchecked, as are the density, the permittivity and the bonds.", "properties": {}}, "known_limit": "Where our DFT code holds a lanthanide's 4f shell in the core, it uses pslibrary's PAW files with an added f projector. That projector was set by agreement with VASP, so a repeat in VASP isn't wholly independent.", "caveats": ["The potential feels no long-range field, and it sets where the ions near the interface end up, and so the interface's dipole. Melting eight pairs again in r²SCAN moved their mean barriers by up to 0.7 eV, and the standard errors leave that out.", "A stack has a gap if r²SCAN gives it over 0.3 eV at its one k-point. The others are averaged in, and the mean is unsound if they are the majority.", "The learned potential treated Tb as Y. DFT has Tb with its 4f shell in the core, so the edges leave out any 4f levels.", "By our own rule, a cell is partly crystallised if its cations' strongest Bragg peak is over half a perfect crystal's. Glassy ones have 0.15 to 0.4 of it, and some lie between.", "The hybrid's gaps of these glasses can miss those of real films by about 2 eV either way. Silica's is 9.9 eV against a measured 8.9 (Afanas'ev and Stesmans, 2000)."], "caution": "Some of these results are doubtful; see the notes after them.", "this_stack": {"electron_barrier_ev": 4.035, "hole_barrier_ev": 3.226, "r2scan_gap_at_one_k_point_ev": 0.665}, "mean_of_all_stacks": {"electron_barrier_ev": 3.927, "hole_barrier_ev": 3.334, "percent_with_a_gap": 70.0}, "partly_crystallised": false, "strongest_bragg_peak_of_the_cations": 0.184, "mean_atom_of_the_channel_faces": {"bonds_to_insulator_anions": 1.938, "bonds_to_insulator_cations": 0.0, "bonds_along_the_face": 0.0, "share_with_under_four_bonds": 0.125}, "largest_force_left_ev_angstrom": 0.125, "quench_ps": 14.1, "structure_from_learned_potential": {"lattice_angstrom": [[11.592, 0.0, 0.0], [0.0, 11.592, 0.0], [0.0, 0.0, 33.106]], "sites_fractional": [["Ge", 0.985, 0.9985, 0.444], ["Ge", 0.2564, 0.2777, 0.4285], ["Ge", 0.0378, 0.5105, 0.4362], ["Ge", 0.2107, 0.7421, 0.4518], ["Ge", 0.5107, 0.0108, 0.4374], ["Ge", 0.8377, 0.371, 0.4765], ["Ge", 0.4926, 0.4436, 0.4399], ["Ge", 0.7617, 0.7822, 0.4434], ["Ge", 0.1348, 0.3915, 0.3851], ["Sn", 0.3692, 0.1201, 0.3911], ["Ge", 0.114, 0.8718, 0.3982], ["Sn", 0.3806, 0.6292, 0.4061], ["Ge", 0.64, 0.3435, 0.3943], ["Sn", 0.8538, 0.1686, 0.4054], ["Ge", 0.6306, 0.8816, 0.3956], ["Sn", 0.8666, 0.6194, 0.3997], ["Ge", 0.0016, 0.2557, 0.3515], ["Ge", 0.2368, 0.9852, 0.3505], ["Ge", 0.9966, 0.7487, 0.3521], ["Ge", 0.2628, 0.5157, 0.3489], ["Ge", 0.5042, 0.2506, 0.3479], ["Ge", 0.7555, 0.0116, 0.3534], ["Ge", 0.5026, 0.7541, 0.3536], ["Ge", 0.7408, 0.4907, 0.3516], ["Ge", 0.125, 0.125, 0.3078], ["Ge", 0.375, 0.375, 0.3078], ["Ge", 0.125, 0.625, 0.3078], ["Ge", 0.375, 0.875, 0.3078], ["Ge", 0.625, 0.125, 0.3078], ["Ge", 0.875, 0.375, 0.3078], ["Ge", 0.625, 0.625, 0.3078], ["Ge", 0.875, 0.875, 0.3078], ["Ge", 0.0041, 0.9959, 0.2655], ["Ge", 0.2459, 0.2541, 0.2655], ["Ge", 0.0041, 0.4959, 0.2655], ["Ge", 0.2459, 0.7541, 0.2655], ["Ge", 0.5041, 0.9959, 0.2655], ["Ge", 0.7459, 0.2541, 0.2655], ["Ge", 0.5041, 0.4959, 0.2655], ["Ge", 0.7459, 0.7541, 0.2655], ["Ge", 0.125, 0.375, 0.2203], ["Sn", 0.375, 0.125, 0.2203], ["Ge", 0.125, 0.875, 0.2203], ["Sn", 0.375, 0.625, 0.2203], ["Ge", 0.625, 0.375, 0.2203], ["Sn", 0.875, 0.125, 0.2203], ["Ge", 0.625, 0.875, 0.2203], ["Sn", 0.875, 0.625, 0.2203], ["Ge", 0.0041, 0.2541, 0.1751], ["Ge", 0.2459, 0.9959, 0.1751], ["Ge", 0.0041, 0.7541, 0.1751], ["Ge", 0.2459, 0.4959, 0.1751], ["Ge", 0.5041, 0.2541, 0.1751], ["Ge", 0.7459, 0.9959, 0.1751], ["Ge", 0.5041, 0.7541, 0.1751], ["Ge", 0.7459, 0.4959, 0.1751], ["Ge", 0.125, 0.125, 0.1328], ["Ge", 0.375, 0.375, 0.1328], ["Ge", 0.125, 0.625, 0.1328], ["Ge", 0.375, 0.875, 0.1328], ["Ge", 0.625, 0.125, 0.1328], ["Ge", 0.875, 0.375, 0.1328], ["Ge", 0.625, 0.625, 0.1328], ["Ge", 0.875, 0.875, 0.1328], ["Ge", 0.9976, 0.0018, 0.0907], ["Ge", 0.2459, 0.2556, 0.0886], ["Ge", 0.005, 0.4992, 0.0882], ["Ge", 0.2421, 0.7603, 0.0901], ["Ge", 0.5059, 0.003, 0.0872], ["Ge", 0.7401, 0.256, 0.0907], ["Ge", 0.5041, 0.5026, 0.0902], ["Ge", 0.751, 0.7501, 0.0858], ["Ge", 0.1255, 0.3768, 0.0427], ["Sn", 0.3827, 0.1445, 0.04], ["Ge", 0.1241, 0.8911, 0.0465], ["Sn", 0.3755, 0.6352, 0.0453], ["Ge", 0.6346, 0.3894, 0.0461], ["Sn", 0.8668, 0.1278, 0.0449], ["Ge", 0.6317, 0.8818, 0.0417], ["Sn", 0.8997, 0.6354, 0.0366], ["Ge", 0.9901, 0.2617, 0.0003], ["Ge", 0.2473, 0.0073, 0.9998], ["Ge", 0.0229, 0.7854, 0.9915], ["Ge", 0.2586, 0.4956, 0.999], ["Ge", 0.4861, 0.3145, 0.9997], ["Ge", 0.7859, 0.9665, 0.9955], ["Ge", 0.4768, 0.795, 0.0006], ["Ge", 0.7892, 0.4684, 0.9989], ["O", 0.588, 0.6407, 0.713], ["Tb", 0.6635, 0.508, 0.6782], ["O", 0.7661, 0.791, 0.5827], ["P", 0.5525, 0.2586, 0.9083], ["Tb", 0.8447, 0.4326, 0.7745], ["O", 0.2085, 0.4088, 0.5434], ["Tb", 0.6095, 0.8478, 0.8949], ["O", 0.6828, 0.5944, 0.5623], ["O", 0.3184, 0.4377, 0.6083], ["O", 0.6735, 0.2706, 0.541], ["Tb", 0.3652, 0.5021, 0.9116], ["P", 0.1772, 0.3275, 0.8975], ["O", 0.9201, 0.9268, 0.7805], ["O", 0.2009, 0.4372, 0.8716], ["Tb", 0.3602, 0.759, 0.5718], ["O", 0.7668, 0.0711, 0.5323], ["Tb", 0.9886, 0.4705, 0.6495], ["P", 0.9683, 0.206, 0.5985], ["Tb", 0.0726, 0.0909, 0.9071], ["O", 0.4135, 0.3327, 0.5498], ["O", 0.3528, 0.2256, 0.8152], ["O", 0.597, 0.0116, 0.647], ["O", 0.2775, 0.3393, 0.7594], ["Tb", 0.5033, 0.7565, 0.6722], ["O", 0.5495, 0.7661, 0.5727], ["Tb", 0.0255, 0.0007, 0.6737], ["P", 0.7809, 0.1967, 0.543], ["O", 0.9585, 0.5356, 0.9055], ["O", 0.4036, 0.4663, 0.6784], ["P", 0.6687, 0.5767, 0.9159], ["P", 0.3917, 0.2913, 0.7773], ["O", 0.84, 0.5746, 0.6695], ["O", 0.209, 0.0183, 0.6197], ["Tb", 0.8364, 0.7554, 0.6525], ["O", 0.6568, 0.2191, 0.8017], ["O", 0.654, 0.6796, 0.6315], ["Tb", 0.8642, 0.3859, 0.9009], ["O", 0.989, 0.6531, 0.6063], ["O", 0.2207, 0.0129, 0.9477], ["Tb", 0.4163, 0.1061, 0.5408], ["P", 0.2929, 0.9744, 0.6511], ["O", 0.4252, 0.6904, 0.7771], ["O", 0.0474, 0.3047, 0.9026], ["P", 0.0635, 0.6493, 0.7941], ["Tb", 0.3854, 0.7962, 0.8344], ["O", 0.0838, 0.7186, 0.8332], ["O", 0.4301, 0.9081, 0.8869], ["O", 0.7429, 0.9941, 0.9423], ["O", 0.3521, 0.9354, 0.5527], ["O", 0.4045, 0.6313, 0.6285], ["O", 0.1317, 0.5037, 0.6816], ["O", 0.0258, 0.7485, 0.7619], ["P", 0.4171, 0.4998, 0.6346], ["O", 0.7108, 0.5088, 0.8791], ["O", 0.5664, 0.4731, 0.4838], ["Tb", 0.1654, 0.9636, 0.5421], ["O", 0.5182, 0.0482, 0.4864], ["O", 0.341, 0.8775, 0.9957], ["O", 0.4803, 0.3543, 0.8868], ["O", 0.5553, 0.2143, 0.6706], ["O", 0.5705, 0.7625, 0.8382], ["Tb", 0.2566, 0.5088, 0.7239], ["O", 0.5382, 0.5708, 0.9191], ["O", 0.0149, 0.11, 0.8341], ["P", 0.5099, 0.1187, 0.6454], ["O", 0.0068, 0.8499, 0.6306], ["O", 0.2251, 0.5643, 0.9534], ["O", 0.0471, 0.1592, 0.9688], ["O", 0.4417, 0.8577, 0.7281], ["O", 0.1223, 0.6158, 0.4614], ["O", 0.1008, 0.7731, 0.9462], ["O", 0.9984, 0.8285, 0.5562], ["P", 0.8256, 0.019, 0.9043], ["O", 0.8693, 0.8936, 0.4542], ["O", 0.8639, 0.1458, 0.9004], ["O", 0.9358, 0.9482, 0.9056], ["O", 0.6923, 0.5202, 0.7956], ["O", 0.0222, 0.1371, 0.7194], ["O", 0.7131, 0.6991, 0.918], ["Tb", 0.2981, 0.8401, 0.9273], ["O", 0.5654, 0.2818, 0.9547], ["O", 0.2516, 0.3351, 0.9347], ["O", 0.9821, 0.1511, 0.6387], ["O", 0.7077, 0.3934, 0.7242], ["O", 0.4425, 0.2005, 0.7473], ["O", 0.0279, 0.3185, 0.7631], ["P", 0.6615, 0.7067, 0.5849], ["O", 0.2654, 0.8312, 0.7702], ["O", 0.1748, 0.7695, 0.5889], ["O", 0.9889, 0.4144, 0.4764], ["O", 0.0217, 0.0008, 0.4954], ["P", 0.3577, 0.765, 0.7464], ["O", 0.745, 0.989, 0.8686], ["O", 0.7264, 0.773, 0.4939], ["O", 0.1913, 0.0684, 0.7817], ["O", 0.0019, 0.3332, 0.5967], ["Tb", 0.8201, 0.1567, 0.8257], ["O", 0.0268, 0.136, 0.565], ["O", 0.3693, 0.3558, 0.4542], ["O", 0.3995, 0.4326, 0.9821], ["O", 0.8028, 0.7496, 0.76], ["P", 0.3278, 0.4305, 0.5592], ["O", 0.4868, 0.1398, 0.6017], ["O", 0.9645, 0.5655, 0.7964], ["Tb", 0.1469, 0.231, 0.8062], ["Tb", 0.8408, 0.8924, 0.5257], ["P", 0.9093, 0.8216, 0.7535], ["P", 0.0442, 0.7687, 0.5953], ["O", 0.4987, 0.1415, 0.9019], ["Tb", 0.0925, 0.9429, 0.815], ["Tb", 0.5771, 0.4442, 0.5465], ["O", 0.2006, 0.9559, 0.8691], ["O", 0.8459, 0.2194, 0.754], ["Tb", 0.6418, 0.2263, 0.7368], ["O", 0.8764, 0.255, 0.5152], ["O", 0.8383, 0.3415, 0.8339], ["Tb", 0.3624, 0.0733, 0.8611], ["O", 0.8824, 0.3581, 0.9759], ["O", 0.2402, 0.1333, 0.5294], ["O", 0.496, 0.7928, 0.949], ["O", 0.8898, 0.8613, 0.984], ["O", 0.1462, 0.2265, 0.4585], ["Tb", 0.1026, 0.6298, 0.8987], ["O", 0.9354, 0.3315, 0.6958], ["O", 0.4777, 0.3869, 0.7856], ["Tb", 0.1057, 0.2607, 0.5199], ["O", 0.1721, 0.5965, 0.777], ["O", 0.3647, 0.87, 0.6381], ["O", 0.7233, 0.4986, 0.9511], ["O", 0.3219, 0.6917, 0.7103], ["O", 0.4117, 0.9751, 0.8093], ["O", 0.2314, 0.8094, 0.4977], ["O", 0.6844, 0.0475, 0.7161], ["O", 0.5358, 0.4598, 0.6188], ["O", 0.6735, 0.2702, 0.8905], ["O", 0.2116, 0.2131, 0.8739], ["O", 0.816, 0.9909, 0.6566], ["Tb", 0.6237, 0.3826, 0.8337], ["P", 0.9603, 0.2479, 0.7304], ["Tb", 0.6286, 0.681, 0.7791], ["O", 0.3918, 0.0703, 0.6654], ["Tb", 0.3482, 0.0229, 0.7522], ["O", 0.2269, 0.9639, 0.6913], ["O", 0.3027, 0.6836, 0.8857], ["O", 0.8305, 0.2049, 0.5877], ["P", 0.702, 0.9788, 0.6782], ["O", 0.927, 0.8505, 0.7084], ["O", 0.3864, 0.5452, 0.5477], ["O", 0.6778, 0.8495, 0.6834]]}, "structure_after_r2scan": {"lattice_angstrom": [[11.592, 0.0, 0.0], [0.0, 11.592, 0.0], [0.0, 0.0, 33.106]], "sites_fractional": [["Ge", 0.9918, 0.9861, 0.4476], ["Ge", 0.2583, 0.2735, 0.4301], ["Ge", 0.0323, 0.4985, 0.4365], ["Ge", 0.2239, 0.711, 0.453], ["Ge", 0.512, 0.0067, 0.4362], ["Ge", 0.8319, 0.3612, 0.4769], ["Ge", 0.4943, 0.4365, 0.4403], ["Ge", 0.7655, 0.779, 0.4434], ["Ge", 0.135, 0.384, 0.3863], ["Sn", 0.3695, 0.1188, 0.3913], ["Ge", 0.1234, 0.8627, 0.4004], ["Sn", 0.3862, 0.6176, 0.4024], ["Ge", 0.6393, 0.3438, 0.3935], ["Sn", 0.8585, 0.1558, 0.4051], ["Ge", 0.6378, 0.8801, 0.3952], ["Sn", 0.8677, 0.6161, 0.4002], ["Ge", 0.0005, 0.2523, 0.3513], ["Ge", 0.237, 0.9834, 0.3507], ["Ge", 0.9989, 0.7484, 0.353], ["Ge", 0.2581, 0.5097, 0.3483], ["Ge", 0.5039, 0.2497, 0.3478], ["Ge", 0.7572, 0.0102, 0.352], ["Ge", 0.5049, 0.7549, 0.3531], ["Ge", 0.7406, 0.4903, 0.3512], ["Ge", 0.125, 0.125, 0.3078], ["Ge", 0.375, 0.375, 0.3078], ["Ge", 0.125, 0.625, 0.3078], ["Ge", 0.375, 0.875, 0.3078], ["Ge", 0.625, 0.125, 0.3078], ["Ge", 0.875, 0.375, 0.3078], ["Ge", 0.625, 0.625, 0.3078], ["Ge", 0.875, 0.875, 0.3078], ["Ge", 0.0041, 0.9959, 0.2655], ["Ge", 0.2459, 0.2541, 0.2655], ["Ge", 0.0041, 0.4959, 0.2655], ["Ge", 0.2459, 0.7541, 0.2655], ["Ge", 0.5041, 0.9959, 0.2655], ["Ge", 0.7459, 0.2541, 0.2655], ["Ge", 0.5041, 0.4959, 0.2655], ["Ge", 0.7459, 0.7541, 0.2655], ["Ge", 0.125, 0.375, 0.2203], ["Sn", 0.375, 0.125, 0.2203], ["Ge", 0.125, 0.875, 0.2203], ["Sn", 0.375, 0.625, 0.2203], ["Ge", 0.625, 0.375, 0.2203], ["Sn", 0.875, 0.125, 0.2203], ["Ge", 0.625, 0.875, 0.2203], ["Sn", 0.875, 0.625, 0.2203], ["Ge", 0.0041, 0.2541, 0.1751], ["Ge", 0.2459, 0.9959, 0.1751], ["Ge", 0.0041, 0.7541, 0.1751], ["Ge", 0.2459, 0.4959, 0.1751], ["Ge", 0.5041, 0.2541, 0.1751], ["Ge", 0.7459, 0.9959, 0.1751], ["Ge", 0.5041, 0.7541, 0.1751], ["Ge", 0.7459, 0.4959, 0.1751], ["Ge", 0.125, 0.125, 0.1328], ["Ge", 0.375, 0.375, 0.1328], ["Ge", 0.125, 0.625, 0.1328], ["Ge", 0.375, 0.875, 0.1328], ["Ge", 0.625, 0.125, 0.1328], ["Ge", 0.875, 0.375, 0.1328], ["Ge", 0.625, 0.625, 0.1328], ["Ge", 0.875, 0.875, 0.1328], ["Ge", 0.9981, 0.9993, 0.0916], ["Ge", 0.2463, 0.2531, 0.0896], ["Ge", 0.0059, 0.4961, 0.089], ["Ge", 0.2435, 0.7582, 0.0908], ["Ge", 0.5054, 0.0018, 0.088], ["Ge", 0.7403, 0.2531, 0.0912], ["Ge", 0.5053, 0.5006, 0.0907], ["Ge", 0.7507, 0.7474, 0.0867], ["Ge", 0.1236, 0.3704, 0.0441], ["Sn", 0.378, 0.1373, 0.0403], ["Ge", 0.1218, 0.8852, 0.0479], ["Sn", 0.3741, 0.6299, 0.0462], ["Ge", 0.632, 0.3828, 0.0466], ["Sn", 0.866, 0.1231, 0.046], ["Ge", 0.6282, 0.8769, 0.0436], ["Sn", 0.894, 0.6265, 0.0375], ["Ge", 0.9901, 0.2528, 0.0022], ["Ge", 0.2459, 0.9951, 0.0014], ["Ge", 0.0159, 0.7782, 0.9948], ["Ge", 0.2574, 0.4877, 0.0023], ["Ge", 0.4838, 0.3049, 0.0014], ["Ge", 0.78, 0.9624, 0.9986], ["Ge", 0.476, 0.7865, 0.0028], ["Ge", 0.7867, 0.4578, 0.9998], ["O", 0.5717, 0.6193, 0.7127], ["Tb", 0.6484, 0.4879, 0.6777], ["O", 0.7524, 0.775, 0.5831], ["P", 0.5432, 0.2418, 0.9102], ["Tb", 0.835, 0.416, 0.7742], ["O", 0.1971, 0.3917, 0.5424], ["Tb", 0.6037, 0.8291, 0.895], ["O", 0.6739, 0.5775, 0.5634], ["O", 0.305, 0.4212, 0.6072], ["O", 0.6621, 0.2568, 0.5404], ["Tb", 0.3572, 0.4873, 0.9137], ["P", 0.1696, 0.313, 0.8986], ["O", 0.9009, 0.9254, 0.7834], ["O", 0.1925, 0.4244, 0.8737], ["Tb", 0.3446, 0.7375, 0.5628], ["O", 0.7595, 0.0601, 0.5319], ["Tb", 0.9763, 0.4548, 0.6496], ["P", 0.9513, 0.1862, 0.6012], ["Tb", 0.0671, 0.0757, 0.9084], ["O", 0.4026, 0.3124, 0.5503], ["O", 0.346, 0.201, 0.8135], ["O", 0.5735, 0.9768, 0.6528], ["O", 0.2693, 0.3219, 0.7597], ["Tb", 0.4877, 0.7409, 0.6715], ["O", 0.5365, 0.7473, 0.5709], ["Tb", 0.0185, 0.9827, 0.6753], ["P", 0.7705, 0.1854, 0.5431], ["O", 0.9509, 0.5143, 0.909], ["O", 0.3864, 0.4513, 0.6772], ["P", 0.6625, 0.5579, 0.917], ["P", 0.3839, 0.2727, 0.7766], ["O", 0.8255, 0.5566, 0.67], ["O", 0.1863, 0.0016, 0.6247], ["Tb", 0.824, 0.7387, 0.6531], ["O", 0.6481, 0.196, 0.8017], ["O", 0.6392, 0.6665, 0.6315], ["Tb", 0.8549, 0.3636, 0.9018], ["O", 0.9793, 0.6336, 0.606], ["O", 0.2161, 0.9979, 0.9496], ["Tb", 0.4066, 0.094, 0.5412], ["P", 0.2796, 0.9601, 0.6539], ["O", 0.4124, 0.6695, 0.7777], ["O", 0.0401, 0.2862, 0.9019], ["P", 0.05, 0.6379, 0.7959], ["Tb", 0.3739, 0.7757, 0.8359], ["O", 0.0764, 0.6963, 0.8368], ["O", 0.423, 0.889, 0.8883], ["O", 0.7364, 0.9883, 0.9456], ["O", 0.3337, 0.9246, 0.5541], ["O", 0.3895, 0.6156, 0.6269], ["O", 0.1164, 0.494, 0.6831], ["O", 0.0134, 0.7517, 0.7695], ["P", 0.4022, 0.4851, 0.6336], ["O", 0.7016, 0.4885, 0.8803], ["O", 0.5659, 0.4688, 0.4842], ["Tb", 0.1496, 0.964, 0.5539], ["O", 0.5069, 0.0368, 0.4861], ["O", 0.3394, 0.8664, 0.998], ["O", 0.4709, 0.3362, 0.8883], ["O", 0.5516, 0.1881, 0.6701], ["O", 0.5592, 0.7404, 0.8394], ["Tb", 0.2448, 0.4937, 0.7245], ["O", 0.5327, 0.5541, 0.9223], ["O", 0.011, 0.0912, 0.8367], ["P", 0.5012, 0.0934, 0.6456], ["O", 0.9989, 0.8278, 0.6327], ["O", 0.2205, 0.5548, 0.9568], ["O", 0.0453, 0.1504, 0.9703], ["O", 0.4328, 0.8396, 0.73], ["O", 0.1186, 0.6012, 0.4622], ["O", 0.0913, 0.76, 0.9495], ["O", 0.9868, 0.8141, 0.5583], ["P", 0.8178, 0.0079, 0.9071], ["O", 0.8801, 0.8799, 0.4593], ["O", 0.8576, 0.1336, 0.9019], ["O", 0.9269, 0.9357, 0.9093], ["O", 0.6821, 0.5024, 0.7961], ["O", 0.0185, 0.1226, 0.7206], ["O", 0.708, 0.6801, 0.9185], ["Tb", 0.2935, 0.8225, 0.9298], ["O", 0.5606, 0.2706, 0.9563], ["O", 0.2389, 0.3228, 0.9369], ["O", 0.9555, 0.1312, 0.6417], ["O", 0.6985, 0.3748, 0.7244], ["O", 0.4355, 0.1848, 0.7459], ["O", 0.0209, 0.3022, 0.765], ["P", 0.6476, 0.6906, 0.5848], ["O", 0.257, 0.8144, 0.7724], ["O", 0.1649, 0.7525, 0.5893], ["O", 0.9829, 0.4011, 0.4766], ["O", 0.033, 0.0053, 0.4976], ["P", 0.3471, 0.7478, 0.7476], ["O", 0.738, 0.9747, 0.8716], ["O", 0.716, 0.7687, 0.4927], ["O", 0.1826, 0.047, 0.7834], ["O", 0.9939, 0.3101, 0.599], ["Tb", 0.8143, 0.1333, 0.8249], ["O", 0.0072, 0.1114, 0.5687], ["O", 0.3718, 0.3523, 0.4554], ["O", 0.3931, 0.4194, 0.9842], ["O", 0.7911, 0.742, 0.7643], ["P", 0.3163, 0.4109, 0.5582], ["O", 0.4908, 0.1092, 0.6011], ["O", 0.9484, 0.5578, 0.7961], ["Tb", 0.1401, 0.2114, 0.8076], ["Tb", 0.8262, 0.8785, 0.5291], ["P", 0.894, 0.8178, 0.7571], ["P", 0.0347, 0.7497, 0.5963], ["O", 0.4869, 0.1249, 0.9063], ["Tb", 0.0842, 0.9218, 0.8164], ["Tb", 0.5662, 0.4288, 0.5465], ["O", 0.1942, 0.937, 0.8709], ["O", 0.8404, 0.2016, 0.7549], ["Tb", 0.6362, 0.2052, 0.7363], ["O", 0.8677, 0.2458, 0.5167], ["O", 0.8265, 0.3215, 0.8339], ["Tb", 0.3553, 0.0546, 0.8629], ["O", 0.8789, 0.3464, 0.9784], ["O", 0.2274, 0.1283, 0.5393], ["O", 0.4942, 0.7811, 0.9512], ["O", 0.8834, 0.8561, 0.989], ["O", 0.1564, 0.2182, 0.4624], ["Tb", 0.0933, 0.6136, 0.9019], ["O", 0.9291, 0.3169, 0.6978], ["O", 0.469, 0.3672, 0.7866], ["Tb", 0.0906, 0.242, 0.5215], ["O", 0.1555, 0.5866, 0.7763], ["O", 0.3487, 0.8571, 0.6403], ["O", 0.7198, 0.4807, 0.9519], ["O", 0.3091, 0.6778, 0.7111], ["O", 0.4074, 0.9556, 0.8111], ["O", 0.2661, 0.7542, 0.5002], ["O", 0.6864, 0.0269, 0.7163], ["O", 0.5216, 0.4437, 0.6187], ["O", 0.6633, 0.2492, 0.8916], ["O", 0.2091, 0.2001, 0.8752], ["O", 0.7974, 0.9577, 0.6536], ["Tb", 0.6158, 0.361, 0.834], ["P", 0.9549, 0.2322, 0.7318], ["Tb", 0.6167, 0.6633, 0.7787], ["O", 0.3755, 0.0614, 0.6636], ["Tb", 0.3428, 0.0072, 0.7545], ["O", 0.2184, 0.9516, 0.6949], ["O", 0.2971, 0.6655, 0.8883], ["O", 0.8152, 0.1942, 0.5884], ["P", 0.6908, 0.9511, 0.6798], ["O", 0.9153, 0.8409, 0.7119], ["O", 0.3775, 0.5234, 0.5461], ["O", 0.6685, 0.8234, 0.6887]]}, "definitions": "The barrier for holes is the channel's valence edge less the insulator's, and that for electrons is the insulator's conduction edge less the channel's. By our own rule, the glass's valence edge passes over one filled level for every 20 anions, which in oxides usually puts it 0.2 to 0.7 eV under the highest, and with nitrogen can put it further. Its conduction edge passes over up to as many empty levels that are spread over fewer than ten atoms.", "notes_on_the_results": {"caveats": ["The channel has next to no gap in this calculation, and any that the real one has would lower the barrier for electrons."]}, "run_times": ["r²SCAN and HSE06 on the channel's crystal in our DFT code (8 atoms): 55 s on 16 vCPUs (Intel Xeon).", "melt, quench and vibrations of the glass with PET-MAD, 6 runs (104 atoms): 1,727 to 1,852 s each on 4 vCPUs (AMD EPYC).", "r²SCAN relaxation of the glass in our DFT code, 6 runs (104 atoms): 229 to 888 s each on 16 vCPUs (AMD EPYC, Intel Xeon).", "levels of the glass in our DFT code, once with HSE06 and twice with dielectric-dependent PBE0, 6 runs (104 atoms): 313 to 579 s each on 16 vCPUs (Intel Xeon).", "melt and quench of the insulator on the channel with PET-MAD, 10 runs (237 atoms): 518 to 1,222 s each on 16 vCPUs (AMD EPYC, Intel Xeon).", "r²SCAN relaxation of the stack in our DFT code, 10 runs (237 atoms): 330 to 985 s each on 16 vCPUs (AMD EPYC, Intel Xeon)."]}